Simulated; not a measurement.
{"formula": "C4H12CaO10", "space_group": "P-1", "property": "surface energy and band edges", "of": {"face": "(0 0 1)", "termination": "O, with H at 0.20 Å beneath it as cut"}, "method": {"name": "r²SCAN+rVV10 on a slab, with HSE06 for the band edges that are marked so", "program": "dft", "known_error": "In our tests on ten faces, ionisation energies were on average 0.4 eV off in HSE06 and 0.8 in r²SCAN, and up to 1.1 and 1.7 too low (MgO), and seven faces' affinities 0.3 and 0.4 eV off on average, and up to 0.9 and 1.2; the surface energy is untested."}, "notes": ["The band edges are the crystal's own, and leave out the face's states in the gap.", "Layers, chains or molecules can stay where the learned potential left them, with forces under the limit, so the outer atoms' moves are unsure.", "The cut breaks only hydrogen bonds, 12.6 H···O (1.64 to 1.83 Å) per nm², for the two new faces together.", "The slab is bare and stoichiometric. A learned potential (PET-OMat) chose its cut and starting positions, from which r²SCAN+rVV10 relaxed it, with its middle held. A reconstruction may have been missed.", "The remaining notes are on the crystal's structure and ground state.", "The gap in r²SCAN+rVV10 is typically 20 to 30% too narrow, by our tests."], "caution": "Some of these results are doubtful; see the notes after them.", "values": {"surface_energy_J_per_m2": 0.4, "ionisation_energy_eV": 7.01, "electron_affinity_eV": 2.17, "ionisation_energy_hse06_eV": 7.82, "electron_affinity_hse06_eV": 1.68, "gap_at_face_eV": 4.44, "filled_surface_states_above_valence_top_eV": 0.4, "tensile_surface_stress_averaged_over_directions_N_per_m": 0.2, "outer_atoms_move_out_from_slab_middle_A": {"O": -0.3}}, "structure": {"cell": {"a": 6.097, "b": 8.205, "c": 10.229, "alpha": 94.67, "beta": 105.09, "gamma": 108.43}, "sites": [["Ca", "2i", 0.1491, 0.3026, 0.2263], ["H", "2i", 0.0217, 0.2542, 0.7937], ["H", "2i", 0.1827, 0.5112, 0.9313], ["H", "2i", 0.1804, 0.9419, 0.045], ["H", "2i", 0.2122, 0.8629, 0.6338], ["H", "2i", 0.2542, 0.7834, 0.0328], ["H", "2i", 0.2306, 0.0195, 0.4097], ["H", "2i", 0.2825, 1.008, 0.7668], ["H", "2i", 0.2636, 0.2613, 0.6283], ["H", "2i", 0.3315, 0.5265, 0.5684], ["H", "2i", 0.3881, 0.1937, 0.0352], ["H", "2i", 0.4726, 0.1715, 0.4435], ["H", "2i", 0.5122, 0.1589, 0.178], ["C", "2i", 0.0778, 0.369, 0.746], ["C", "2i", 0.1222, 0.6522, 0.3856], ["C", "2i", 0.3108, 0.3745, 0.7087], ["C", "2i", 0.488, 0.3566, 0.837], ["O", "2i", 0.1113, 0.8168, 0.004], ["O", "2i", 0.1185, 0.5232, 0.8348], ["O", "2i", 0.1834, 0.5222, 0.4091], ["O", "2i", 0.2168, 0.8818, 0.7303], ["O", "2i", 0.2129, 0.7997, 0.4636], ["O", "2i", 0.2978, 0.1417, 0.4013], ["O", "2i", 0.3272, 0.5137, 0.1003], ["O", "2i", 0.3541, 0.152, 0.1175], ["O", "2i", 0.416, 0.5319, 0.6668], ["O", "2i", 0.4336, 0.2099, 0.8752]], "relaxed_in": "r²SCAN+rVV10", "starting_structure": "a measured one from the Crystallography Open Database", "slab": {"atoms": 162, "thickness_A": 29.2, "surface_cell": {"a": 6.1, "b": 8.2, "gamma": 108.4}}}, "ground_state": {"method": "r²SCAN+rVV10", "program": "dft", "energy_above_hull_meV_per_atom": 71, "magnetic_order": "none"}, "notes_on_the_results": {"notes": ["Relaxing moves H atoms by up to 1.3 Å, so the values are of a face that has rearranged, and may no longer end as it was cut.", "Another cut of this face gives 0.43 J/m².", "The remaining notes are on the crystal's structure and ground state.", "Its volume ends 5% smaller than in the measured structure from which it began. The calculation leaves out thermal and zero-point expansion."]}, "run_times": {"this_property": ["The learned potential PET-OMat, first guess at the structure, which DFT may not use (54 atoms): 24 s on 4 vCPUs (AMD EPYC).", "The learned potential PET-OMat, screening and relaxations of candidate slabs, 4 runs: from 3.5 min (at most 128 atoms, 1 face) to 16 min (at most 200 atoms, 5 faces) on 16 vCPUs (Intel Xeon), summing to 37 min.", "r²SCAN+rVV10 relaxation in a fixed cell, 7 runs (cell with vacuum): from 28 s (108 atoms, 6 k-points, 8 steps) to 2.2 min (162 atoms, 4 k-points, 8 steps) on 16 vCPUs, summing to 5.8 min.", "r²SCAN+rVV10 single point, 13 runs: from 8 s (54 atoms, 32 k-points) to 64 s (162 atoms, 8 k-points, cell with vacuum) on 16 vCPUs, summing to 5.8 min.", "r²SCAN+rVV10 single point with band energies, 5 runs: from 8 s (54 atoms, 18 k-points, bands at 1 k-point) to 68 s (162 atoms, 8 k-points, bands at 17 k-points, cell with vacuum) on 16 vCPUs, summing to 3.4 min.", "HSE06 single point with band energies (54 atoms, 12 k-points, bands at 2 k-points): 15 s on 16 vCPUs (AMD EPYC).", "HSE06 single point, 3 runs (108 atoms, 4 k-points, cell with vacuum): 41 to 92 s each on 16 vCPUs, summing to 3.3 min.", "Together these used 15 vCPU-hours.", "These runs were for 4 cuts of its faces together."]}}